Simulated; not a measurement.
{"series": "Ions by the loss of OMe from MO2(OMe)2, in the gas", "what_changes": "the central atom, M", "about": "These values are gathered from the members' own records, and the series may have further members that aren't given here. A pair of members is compared in the methods that have both. The methods disagree on it if two put it in opposite orders, each by more than any stated margin, and it's otherwise too close to tell if one is within that margin. Signs are counted likewise. A percentage is null where the mean size is within the margin. Agreement between methods doesn't show that they're right.", "quantities": [{"quantity": "the threshold at 0 K of dissociative attachment, with the electron on what is lost, in eV", "methods_and_checks": ["A threshold is the least energy that an electron has to bring for the parts at rest, with no barrier or resonance calculated, and a negative one means that the step gives out energy. Single points in PySCF, in a triple-zeta basis with diffuse functions (quadruple zeta for CCSD(T)), on ωB97X-D3(BJ) structures, with a shared spin–orbit shift and, unless the value is vertical, zero-point energy. A member may never have been made. Each ion has the lowest form that any start reached. Other isomers weren't searched for, and may lie lower. Thresholds of attachment aren't checked against measurements."], "members": [{"member": "e⁻ + MoO2(OMe)2 → MoO2(OMe) + OCH3⁻", "ωB97M-V": 2.56, "PBE0-D3(BJ)": 2.64, "r²SCAN-D4": 2.73, "B2GP-PLYP-D3(BJ)": 2.79, "CCSD(T)": 2.66}, {"member": "e⁻ + WO2(OMe)2 → WO2(OMe) + OCH3⁻", "ωB97M-V": 3.07, "PBE0-D3(BJ)": 3.11, "r²SCAN-D4": 3.15, "B2GP-PLYP-D3(BJ)": 3.24, "CCSD(T)": 3.1}], "agreement": {"margin": 0.05, "all methods": {"on_each_member's_sign": {"agree": 2, "disagree": 0}, "on_each_pair's_order": {"agree": 1, "disagree": 0}}, "PBE0-D3(BJ) against ωB97M-V": {"on_each_member's_sign": {"agree": 2, "disagree": 0}, "on_each_pair's_order": {"agree": 1, "disagree": 0}, "mean_difference": 0.06, "mean_absolute_difference_as_percent_of_the_mean_size": 2.1, "mean_absolute_difference_in_changes_between_members_as_percent_of_their_mean_size": 7.8}, "r²SCAN-D4 against ωB97M-V": {"on_each_member's_sign": {"agree": 2, "disagree": 0}, "on_each_pair's_order": {"agree": 1, "disagree": 0}, "mean_difference": 0.125, "mean_absolute_difference_as_percent_of_the_mean_size": 4.4, "mean_absolute_difference_in_changes_between_members_as_percent_of_their_mean_size": 17.6}, "B2GP-PLYP-D3(BJ) against ωB97M-V": {"on_each_member's_sign": {"agree": 2, "disagree": 0}, "on_each_pair's_order": {"agree": 1, "disagree": 0}, "mean_difference": 0.2, "mean_absolute_difference_as_percent_of_the_mean_size": 7.1, "mean_absolute_difference_in_changes_between_members_as_percent_of_their_mean_size": 11.8}, "CCSD(T) against ωB97M-V": {"on_each_member's_sign": {"agree": 2, "disagree": 0}, "on_each_pair's_order": {"agree": 1, "disagree": 0}, "mean_difference": 0.065, "mean_absolute_difference_as_percent_of_the_mean_size": 2.3, "mean_absolute_difference_in_changes_between_members_as_percent_of_their_mean_size": 13.7}}}, {"quantity": "the threshold at 0 K of dissociative ionisation, in eV", "methods_and_checks": ["A threshold is the least energy that an electron has to bring for the parts at rest, with no barrier or resonance calculated, and a negative one means that the step gives out energy. Single points in PySCF, in a triple-zeta basis with diffuse functions (quadruple zeta for CCSD(T)), on ωB97X-D3(BJ) structures, with a shared spin–orbit shift and, unless the value is vertical, zero-point energy. A member may never have been made. Each ion has the lowest form that any start reached. Other isomers weren't searched for, and may lie lower. The check that follows covers only the members that are marked as within it. On 16 measured thresholds of dissociative ionisation (of halomethanes, three hydrides and three carbonyls), ωB97M-V is off by a mean of 0.25 eV (2.1%), which passes the limit of 3% that was set beforehand, as do its trends."], "members": [{"member": "e⁻ + MoO2(OMe)2 → MoO2(OMe)⁺ + OCH3 + 2 e⁻", "ωB97M-V": 12.72, "PBE0-D3(BJ)": 12.62, "r²SCAN-D4": 12.59, "B2GP-PLYP-D3(BJ)": 12.59, "CCSD(T)": 12.74}, {"member": "e⁻ + WO2(OMe)2 → WO2(OMe)⁺ + OCH3 + 2 e⁻", "ωB97M-V": 13.38, "PBE0-D3(BJ)": 13.2, "r²SCAN-D4": 13.18, "B2GP-PLYP-D3(BJ)": 13.24, "CCSD(T)": 13.31}], "agreement": {"margin": 0.05, "all methods": {"on_each_member's_sign": {"agree": 2, "disagree": 0}, "on_each_pair's_order": {"agree": 1, "disagree": 0}}, "PBE0-D3(BJ) against ωB97M-V": {"on_each_member's_sign": {"agree": 2, "disagree": 0}, "on_each_pair's_order": {"agree": 1, "disagree": 0}, "mean_difference": -0.14, "mean_absolute_difference_as_percent_of_the_mean_size": 1.1, "mean_absolute_difference_in_changes_between_members_as_percent_of_their_mean_size": 12.1}, "r²SCAN-D4 against ωB97M-V": {"on_each_member's_sign": {"agree": 2, "disagree": 0}, "on_each_pair's_order": {"agree": 1, "disagree": 0}, "mean_difference": -0.165, "mean_absolute_difference_as_percent_of_the_mean_size": 1.3, "mean_absolute_difference_in_changes_between_members_as_percent_of_their_mean_size": 10.6}, "B2GP-PLYP-D3(BJ) against ωB97M-V": {"on_each_member's_sign": {"agree": 2, "disagree": 0}, "on_each_pair's_order": {"agree": 1, "disagree": 0}, "mean_difference": -0.135, "mean_absolute_difference_as_percent_of_the_mean_size": 1.0, "mean_absolute_difference_in_changes_between_members_as_percent_of_their_mean_size": 1.5}, "CCSD(T) against ωB97M-V": {"on_each_member's_sign": {"agree": 2, "disagree": 0}, "on_each_pair's_order": {"agree": 1, "disagree": 0}, "mean_difference": -0.025, "mean_absolute_difference_as_percent_of_the_mean_size": 0.3, "mean_absolute_difference_in_changes_between_members_as_percent_of_their_mean_size": 13.6}}}, {"quantity": "the threshold at 0 K of dissociative attachment, with the electron on what remains, in eV", "methods_and_checks": ["A threshold is the least energy that an electron has to bring for the parts at rest, with no barrier or resonance calculated, and a negative one means that the step gives out energy. Single points in PySCF, in a triple-zeta basis with diffuse functions (quadruple zeta for CCSD(T)), on ωB97X-D3(BJ) structures, with a shared spin–orbit shift and, unless the value is vertical, zero-point energy. A member may never have been made. Each ion has the lowest form that any start reached. Other isomers weren't searched for, and may lie lower. Thresholds of attachment aren't checked against measurements."], "members": [{"member": "e⁻ + MoO2(OMe)2 → MoO2(OMe)⁻ + OCH3", "ωB97M-V": 2.11, "PBE0-D3(BJ)": 2.33, "r²SCAN-D4": 2.55, "B2GP-PLYP-D3(BJ)": 2.59, "CCSD(T)": 2.34}, {"member": "e⁻ + WO2(OMe)2 → WO2(OMe)⁻ + OCH3", "ωB97M-V": 2.44, "PBE0-D3(BJ)": 2.56, "r²SCAN-D4": 2.7, "B2GP-PLYP-D3(BJ)": 2.76, "CCSD(T)": 2.54}], "agreement": {"margin": 0.05, "all methods": {"on_each_member's_sign": {"agree": 2, "disagree": 0}, "on_each_pair's_order": {"agree": 1, "disagree": 0}}, "PBE0-D3(BJ) against ωB97M-V": {"on_each_member's_sign": {"agree": 2, "disagree": 0}, "on_each_pair's_order": {"agree": 1, "disagree": 0}, "mean_difference": 0.17, "mean_absolute_difference_as_percent_of_the_mean_size": 7.5, "mean_absolute_difference_in_changes_between_members_as_percent_of_their_mean_size": 30.3}, "r²SCAN-D4 against ωB97M-V": {"on_each_member's_sign": {"agree": 2, "disagree": 0}, "on_each_pair's_order": {"agree": 1, "disagree": 0}, "mean_difference": 0.35, "mean_absolute_difference_as_percent_of_the_mean_size": 15.4, "mean_absolute_difference_in_changes_between_members_as_percent_of_their_mean_size": 54.5}, "B2GP-PLYP-D3(BJ) against ωB97M-V": {"on_each_member's_sign": {"agree": 2, "disagree": 0}, "on_each_pair's_order": {"agree": 1, "disagree": 0}, "mean_difference": 0.4, "mean_absolute_difference_as_percent_of_the_mean_size": 17.6, "mean_absolute_difference_in_changes_between_members_as_percent_of_their_mean_size": 48.5}, "CCSD(T) against ωB97M-V": {"on_each_member's_sign": {"agree": 2, "disagree": 0}, "on_each_pair's_order": {"agree": 1, "disagree": 0}, "mean_difference": 0.165, "mean_absolute_difference_as_percent_of_the_mean_size": 7.3, "mean_absolute_difference_in_changes_between_members_as_percent_of_their_mean_size": 39.4}}}]}